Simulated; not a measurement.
{"step": "CH3C(CH2)O* + O* → CH3C(CH)O* + OH*", "face": "Ru(0001)", "about": "Part of a network of reactions for the thermal atomic layer deposition of Ru on itself. The slab was cut from the crystal at rev-vdW-DF2's lattice (a = 2.711, c = 4.276 Å), and is 6.4 Å thick, with its lowest 50% of atoms held. In rev-vdW-DF2's tests of this slab with Cl, CO and an adatom, a finer k-mesh than the energies' moved an energy of adsorption by up to 0.01 eV (0.5%), a wider cell (where the site was the same) by 0.01 eV (0.6%), and more held layers by 0.07 eV (3.3%), where the percentages are of those energies' mean size.", "method": "Plane-wave PAW DFT in our DFT code. rev-vdW-DF2 made the structures and vibrations, from starts that learned potentials proposed, and r²SCAN+rVV10, optB88-vdW and RPBE are single points on those structures. optB88-vdW is close kin to rev-vdW-DF2, so their agreement shows little, and RPBE has no dispersion, so it binds large fragments too weakly. A star marks what is adsorbed. Each fragment is alone in its cell on a clean face, where a film that grows is crowded and rough. Energies are electronic, with no zero-point energy unless they say so. The slab is Ru64, with its lowest 32 atoms held, in a cell of 1.02 nm² by 25 Å, with a dipole correction. Its k-mesh is 2×2 shifted for structures and 3×3 shifted for energies, which are extrapolated from a Gaussian smearing of 0.2 eV. Each energy had a search for lower electronic states. rev-vdW-DF2's also tested for a magnet, and the other methods have spin only where it found one. Wavenumbers are with the slab held still, so by the reduced mass the stretch of a bond to one of its atoms is too low, by up to about half where that atom is much the lighter. Reactants and products are each at their lowest found, and apart, from runs that aren't among those timed here. Atoms count as bonded within 1.22 times the sum of their covalent radii plus 0.1 Å, and hollows of different stacking aren't told apart.", "search": "The learned potential PET-MAD began 18 scans and 40 guesses with the bonds half made, and refined the lowest, which it also tried at 24 other places. Another learned potential climbed from 32 copies of the lowest tops. DFT tried 4 of the lowest paths, and a lower one may exist. Moves between sites and conformers are taken to be faster than the step. One calculator jumped between all these structures, which is the likely cause of any warning on its trajectory's energy.", "known_errors": ["Against 15 barriers of small molecules on Ru, Rh, Ir and NiAl, derived from measurements (three are those of functionals that match molecular beams, one of them RPBE), the mean absolute error was 0.41 eV (46% of the mean size) in rev-vdW-DF2, 0.50 (55%) in r²SCAN+rVV10, 0.35 (39%) in optB88-vdW and 0.16 (18%) in RPBE. On average rev-vdW-DF2 put the 7 from the gas 0.56 eV (77%) too low, the 5 splittings on the surface 0.29 eV (31%) too low and the 3 recombinations 0.28 eV (22%) too high. In rev-vdW-DF2, 29 differences between them of over 0.2 eV (0.87 on average) were 58% off, and 86% had the right sign. So rev-vdW-DF2 missed our pass mark (0.2 eV and 25%, with differences under 50% off and 85% right in sign). RPBE met it. Trends between faces are barely tested. No measured case had a halogen, a precursor or a large ligand, or was on Mo or a silicide.", "A random 162 steps were searched again on PET-MAD alone, about three times as hard and from another seed. In rev-vdW-DF2 its top was over 0.1 eV lower (about 14% of a typical barrier) in 24, and that much higher in 11. Only 10 of the lower ones were converged saddles that lead to the products, and those were at most 0.5 eV lower.", "As a test of the program alone, VASP made r²SCAN+rVV10 single points on the same structures for 1099 steps of smaller fragments without spin. Its barriers differed from our DFT code's by a mean 0.004 eV (0.6% of their mean size), and by at most 0.03."], "outcome": "The top is a saddle that was converged on DFT's forces, with a negative curvature along its mode. DFT relaxations from its two sides gave the structures before and after it. Those could stop at 0.05 eV/Å, so either may be a shelf and no true minimum.", "top_above_the_reactants_eV": {"rev-vdW-DF2": 1.3, "r²SCAN+rVV10": 1.39, "optB88-vdW": 1.31, "RPBE": 1.11, "range": "0.28 eV, 22% of their mean size (0.09 eV without RPBE)"}, "reaction_energy_eV": {"rev-vdW-DF2": 0.38, "r²SCAN+rVV10": 0.46, "optB88-vdW": 0.36, "RPBE": 0.14, "range": "0.32 eV, 96% of their mean size (0.10 eV without RPBE)", "signs": "agree"}, "rates": {"about": "By transition-state theory, at kT/h over the highest in free energy of the top and the two sides, with no tunnelling, diffusion or count of equivalent paths. Where two fragments meet, a constant is per site, and is to be multiplied by both coverages. The adsorbate's atoms vibrate harmonically on a rigid slab, with imaginary modes and those under 50 cm⁻¹ raised to that, which understates the entropy of what is loosely bound.", "°C": [200, 300, 400], "forward": {"rev-vdW-DF2_zero_point_change_to_the_top_eV": -0.12, "rev-vdW-DF2_prefactor_over_the_top_at_300_°C_per_s": "5.9e+13", "log10_rate_constant_per_s": {"rev-vdW-DF2": [1.2, 3.4, 5.0], "r²SCAN+rVV10": [0.1, 2.6, 4.3], "optB88-vdW": [1.0, 3.3, 4.9], "RPBE": [3.1, 5.0, 6.4], "range": [3.0, 2.4, 2.1], "range_without_RPBE": [1.1, 0.8, 0.7]}}, "backward": {"rev-vdW-DF2_zero_point_change_to_the_top_eV": -0.11, "rev-vdW-DF2_prefactor_over_the_top_at_300_°C_per_s": "3.7e+12", "log10_rate_constant_per_s": {"rev-vdW-DF2": [4.0, 5.5, 6.6], "r²SCAN+rVV10": [3.8, 5.4, 6.4], "optB88-vdW": [3.7, 5.2, 6.3], "RPBE": [3.4, 5.0, 6.1], "range": [0.6, 0.5, 0.5], "range_without_RPBE": [0.3, 0.3, 0.3]}}}, "in_rev-vdW-DF2": {"apart": {"CH3C(CH2)O*": "C to 2 Ru; C to 1 Ru; O to 2 Ru", "O*": "O to 3 Ru", "CH3C(CH)O*": "C to 2 Ru; O to 1 Ru", "OH*": "O to 3 Ru"}, "along_the_path": {"before": {"eV_against_the_top_on_the_structures_mesh": -1.04, "parting_C1–H2_Å": 1.12, "forming_H2–O10_Å": 2.46, "bonded": "C to 1 Ru; O to 1 Ru; O to 3 Ru"}, "top": {"eV_against_the_top_on_the_structures_mesh": 0.0, "parting_C1–H2_Å": 1.5, "forming_H2–O10_Å": 1.28, "bonded": "C to 2 Ru; H to 1 Ru; O to 1 Ru; O to 3 Ru"}, "after": {"eV_against_the_top_on_the_structures_mesh": -0.84, "parting_C1–H2_Å": 3.07, "forming_H2–O10_Å": 0.98, "bonded": "C to 2 Ru; O to 1 Ru; O to 3 Ru"}}, "at_the_top": {"bonds_to_the_slab_Å": {"C1–Ru(s)": [2.15, 2.33], "H2–Ru(s)": [1.9], "O9–Ru(s)": [2.08], "O10–Ru(s)": [2.08, 2.1, 2.15]}, "own_bonds_Å": {"C1–C4": 1.44, "C4–C5": 1.5, "C4–O9": 1.29}, "bader_charge_e": -1.18, "bader_charges_e": {"C1": -0.43, "C4": 0.74, "C5": 0.02, "O9": -1.09, "O10": -0.94}, "work_function_eV": {"clean": 5.3, "with_it": 4.58}, "d_band_centre_of_the_bonded_atoms_when_clean_eV": -1.46, "largest_move_of_a_slab_atom_Å": 0.08, "wavenumbers_cm-1": "1529i 45 60 111 147 230 258 295 305 344 433 536 557 636 792 871 974 990 1051 1123 1274 1341 1363 1395 1425 1430 2950 2977 3017 3054", "structure_Å": "C1 0.00 0.00 1.85; H2 -1.11 1.01 1.86; H3 0.84 0.41 2.43; C4 -0.72 -1.03 2.53; C5 -0.28 -1.52 3.88; H6 0.80 -1.38 4.03; H7 -0.54 -2.58 4.00; H8 -0.81 -0.95 4.66; O9 -1.81 -1.53 2.07; O10 -2.06 1.75 1.40; Ru(s) 0.68 -1.32 0.05; Ru(s) -0.62 0.95 0.02; Ru(s) -2.05 -1.42 0.01; Ru(s) -3.44 0.96 0.05; Ru(s) -2.03 3.37 0.07"}}, "run_times": ["a search for a fragment's poses with the learned potential PET-MAD (73 atoms): 377 s on 16 vCPUs (AMD EPYC).", "a search for a step's saddles with the learned potential PET-MAD (74 atoms): 1,600 s on 16 vCPUs (AMD EPYC).", "rev-vdW-DF2 search for a saddle and its ends in our DFT code, with the learned potential PET-MAD choosing the steps, 2 runs (74 atoms): 570 to 777 s each on 16 vCPUs (AMD EPYC).", "rev-vdW-DF2 relaxation of a slab in our DFT code (64 atoms): 29 s on 16 vCPUs (AMD EPYC).", "rev-vdW-DF2 single point on a slab in our DFT code, with a search for lower electronic states, 3 runs (64 to 74 atoms): 18 to 319 s each on 16 vCPUs (AMD EPYC).", "r²SCAN+rVV10 single point on a slab in our DFT code, with a search for lower electronic states, 2 runs (64 to 74 atoms): 115 to 382 s each on 16 vCPUs (AMD EPYC, Intel Xeon).", "optB88-vdW single point on a slab in our DFT code, with a search for lower electronic states, 2 runs (64 to 74 atoms): 35 to 69 s each on 16 vCPUs (AMD EPYC).", "RPBE single point on a slab in our DFT code, with a search for lower electronic states, 2 runs (64 to 74 atoms): 31 to 65 s each on 16 vCPUs (AMD EPYC).", "searches for saddles and their ends with a learned potential, and not DFT (74 atoms): 22 s on one shared H100.", "rev-vdW-DF2 force constants of an adsorbate by finite differences in our DFT code, 2 runs (74 atoms): 512 to 552 s each on 16 vCPUs (AMD EPYC)."]}